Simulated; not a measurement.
{"formula": "Al2CrS4", "space_group": "P-1", "property": "magnetocrystalline anisotropy and orbital moments", "method": {"name": "r²SCAN with spin–orbit coupling, in the projected form, by second variation", "program": "dft", "known_error": "Our tests hardly cover such a crystal, and so don't give its error. r²SCAN has no unique form for spins that can tilt. On 60 random magnets with small cells, in the DFT code but with older PAW data and coarser k-meshes, the spin–orbit part in its multicollinear form, which we trust less, differed from the projected form's by a median of 21%, and had the other sign for 6. In the projected form, second variation came within 10% of self-consistent runs for 56 of the 58 of those that had both."}, "notes": ["These values belong to the calculated collinear order, which may well not be the real one, and another order would have others.", "None of the insulators with first-row d³ or high-spin d⁵ ions that we set against measurement had a measured anisotropy over 0.3 meV per magnetic atom. Where the calculated one was larger, PBE and r²SCAN have differed by as much as a factor of two or three.", "An element's sites are numbered as they come in the structure.", "The remaining notes are on the crystal's structure and ground state.", "r²SCAN can choose the wrong magnetic order, or give one to a crystal that really has none."], "caution": "Some of these results are doubtful; see the notes after them.", "values": {"anisotropy_constant_MJ_per_m3": 0.42, "anisotropy_energy_meV_per_magnetic_atom": 0.32, "easy_axis": "[1 0.51 −0.35]", "hard_axis": "[0.59 −0.34 1]", "direction_is_clear_of_the_known_error": null, "orbital_moments_μB": {"spins along [1 0.51 −0.35]": {"Cr": -0.026}, "spins along [1 −0.90 −0.16]": {"Cr": -0.007}}}, "structure": {"cell": {"a": 3.529, "b": 5.975, "c": 6.686, "alpha": 64.12, "beta": 78.97, "gamma": 88.15}, "sites": [["Al", "2i", 0.2506, 0.2504, 0.4719], ["Cr", "1a", 0, 0, 0], ["S", "2i", 0.1648, 0.8117, 0.7391], ["S", "2i", 0.3313, 0.6956, 0.2869]], "relaxed_in": "r²SCAN", "starting_structure": "a calculated one from the Alexandria database"}, "ground_state": {"method": "r²SCAN", "program": "dft", "energy_above_hull_meV_per_atom": 45, "magnetic_order": "antiferromagnetic"}, "notes_on_the_results": {"notes": ["In the calculated order, spins are opposed in all of the Cr–Cr pairs at 3.53 Å. The real crystal's pattern can be another.", "These values may be far off, even in sign, since it is an insulator whose Cr has 4 of one spin's d orbitals, and none of the other's, over 80% full.", "Spin–orbit coupling is added to the collinear state by second variation. In r²SCAN the spin moments within atomic spheres are Cr ±3.36 μB. Without spin–orbit coupling, and on a rough k-mesh, the gap is about 0.6 eV.", "The easiest direction comes out as [1 0.51 −0.35]. Spins along [1 −0.90 −0.16] cost 0.323 meV per magnetic atom more, and along [0.59 −0.34 1], the hardest, 0.337. The barrier between the first two is K = 0.42 MJ/m³. In our tests on insulators semilocal functionals have missed by as much as this K, so which direction is easiest is in some doubt.", "In meV per magnetic atom, the energy along [1 −0.90 −0.16] less that along [1 0.51 −0.35] is made of +0.336 from spin–orbit coupling in second variation and −0.013 from the dipolar fields between the atoms (without a sample's shape). Half the change in each element's spin–orbit energy is Al +0.000, Cr +0.362, S −0.024. That splits what two elements cause together equally between them, and would add up to the first part if second order were exact.", "Orbital moments are means over a site's atoms, projected on orthogonalised (Löwdin) atomic orbitals, in second variation, and positive where parallel to the atom's spin.", "The dipolar part is summed over the spin density of the run without spin–orbit coupling. It leaves out each atom's field on itself, taking an atom to be all the points that lie nearest to it. With touching spheres as the atoms, it would be −0.005 meV per magnetic atom, in place of −0.013.", "In its projected form, r²SCAN sees the spin density only along the direction that is being tested, so a tilt of the spins away from that direction has no exchange field.", "The finest k-mesh has 512 points, with a smearing of 0.05 eV. The directions are compared by their free energies at that smearing. The PAW data and the cutoff, of 528 eV, are the defaults of the DFT code.", "The anisotropy is for 0 K, and includes the dipolar energy. We haven't tested the orbital moments against measurements. The anisotropy belongs to the distorted crystal, and can be quite different in space group C2/m, with which the relaxation began.", "The remaining notes are on the crystal's structure and ground state.", "The crystal's relaxation began in space group C2/m with 7 atoms in the primitive cell, and didn't keep that symmetry.", "Another structure of this formula, one from the Materials Project in space group Imma, lies 11 meV per atom below the crystal.", "Against the structure on which the magnetic orders were first compared, the lowest one's relaxation strains the crystal by up to 6.0% and shifts atoms by up to 0.12 Å.", "Without a U, the gap in r²SCAN of a compound with moments on an open d shell can be several times too narrow."]}, "run_times": {"this_property": ["r²SCAN single point (14 atoms, 64 k-points, spin-polarised): 21 s on 4 vCPUs (Intel Xeon).", "NumPy and SciPy, dipolar sum over the spin density: 8 s on 4 vCPUs (Intel Xeon).", "r²SCAN single point with force-theorem magnetic anisotropy, continued from the converged state, 2 runs (14 atoms, 64 k-points, spin-polarised): 65 s and 4.3 min (512-point k-mesh for the non-self-consistent bands) on 4 vCPUs (Intel Xeon).", "Together these used 23 vCPU-minutes."]}}